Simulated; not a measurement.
{"formula": "Rb2MgMnH6", "space_group": "P-3m1", "property": "a calculation that gave no result", "of": {"calculation": "magnetocrystalline anisotropy", "settings": {"functional": "r2SCAN", "self-consistent": false}}, "method": {"name": "magnetocrystalline anisotropy, for the crystal as relaxed in r²SCAN", "program": "dft"}, "notes": ["The remaining notes are on the crystal's structure and ground state.", "r²SCAN can choose the wrong magnetic order, or give one to a crystal that really has none."], "caution": "The crystal's structure or ground state is in some doubt; see the notes after the results.", "structure": {"cell": {"a": 6.038, "c": 4.898}, "sites": [["Rb", "2d", "1/3", "2/3", 0.2873], ["Mg", "1a", 0, 0, 0], ["Mn", "1b", 0, 0, 0.5], ["H", "6i", 0.1311, 0.8689, 0.7061]], "relaxed_in": "r²SCAN", "starting_structure": "a calculated one, made by putting other elements into a structure from the Materials Project or the Crystallography Open Database and relaxing it with the learned potential PET-OMat"}, "ground_state": {"method": "r²SCAN", "program": "dft", "energy_above_hull_meV_per_atom": 8, "magnetic_order": "antiferromagnetic"}, "notes_on_the_results": {"notes": ["The anisotropy is not settled, since second variation couldn't be solved, and self-consistent runs alone aren't made for an order of so low a symmetry. The finest k-mesh has 36 points, with a smearing of 0.05 eV.", "The remaining notes are on the crystal's structure and ground state.", "In its magnetic order, a distortion strains the crystal by up to 1.0% and shifts atoms by up to 0.02 Å, which is averaged out in the structure that is given.", "Without a U, the gap in r²SCAN of a compound with moments on an open d shell can be several times too narrow."]}, "run_times": {"this_calculation": ["r²SCAN single point with force-theorem magnetic anisotropy, stopped by an error (20 atoms, 36 k-points, spin-polarised): 15 s on 16 vCPUs (AMD EPYC).", "r²SCAN single point (20 atoms, 36 k-points, spin-polarised): 39 s on 4 vCPUs (Intel Xeon).", "pymatgen, Ewald sums of magnetic dipoles: 1 s on 4 vCPUs (AMD EPYC).", "Together these used 6.7 vCPU-minutes."]}}